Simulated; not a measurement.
{"formula": "AmSI", "space_group": "R-3m", "property": "effective masses", "method": {"name": "r²SCAN+rVV10 without spin–orbit coupling or phonons, as the bare bands' conductivity masses, averaged over each edge's carriers at 300 K", "program": "The DFT code and BoltzTraP2 26.3.1", "known_error": "Our tests don't cover masses that fail their checks, or that are from a gap under 0.1 eV."}, "notes": ["In reality an actinide's 5f bands are much changed by spin–orbit coupling and by correlation, which are left out, so the figures for any edge that is made of them are only a rough guide.", "The remaining notes are on the crystal's structure and ground state.", "Nearly all the compounds of Am from which the hull is built are copies of like elements' compounds, so a missing competing phase is likelier than usual.", "A partly filled 5f shell has several states in r²SCAN, and a calculation can end in one that is up to 0.1 eV per atom above the lowest, with another gap and another ranking of the magnetic orders. In our tests against measurement, r²SCAN bound trivalent americium too weakly, by about 0.8 eV for each Am atom, and tetravalent by 0.4. So it can make americium divalent where it really isn't.", "The ground state's moments on americium are the spins alone, without the orbital moments that spin–orbit coupling brings. In trivalent americium, the usual kind, the orbital moment cancels the spin, so americium may really have no moment.", "r²SCAN puts the filled 5f levels of americium too high and the empty ones too low, so the real gap may be much wider than r²SCAN's.", "The ground state's two gaps alone don't show whether spin–orbit coupling has inverted the bands.", "r²SCAN+rVV10 can choose the wrong magnetic order, or give one to a crystal that really has none."], "caution": "Some of these results are doubtful; see the notes after them.", "values": {"electron_mass_mₑ": null, "hole_mass_mₑ": null}, "structure": {"cell": {"a": 4.569, "c": 32.29}, "sites": [["Am", "6c", 0, 0, 0.111], ["S", "6c", 0, 0, 0.1983], ["I", "6c", 0, 0, 0.3839]], "relaxed_in": "r²SCAN+rVV10", "starting_structure": "a guess, made by putting other elements into another crystal's structure, with its cell estimated from like compounds, by learned potentials and a fit to DFT's volumes"}, "ground_state": {"method": "r²SCAN+rVV10", "program": "dft", "energy_above_hull_meV_per_atom": 8, "magnetic_order": "ferromagnetic", "kind_of_order_is_decided_in_this_method": false}, "notes_on_the_results": {"notes": ["Carrier masses, by BoltzTraP2 on the DFT code's bands in r²SCAN+rVV10 without spin–orbit coupling, whose gap is 0.08 eV. They are averaged over the carriers in all of a band edge's valleys at 300 K, with one relaxation time. Below, k is in the reciprocal axes of the conventional cell. The figures in these notes are only a guide, and aren't given as values.", "Electrons, whose edge lies at the zone-boundary point k = (0, 0, 1.5): 5.26 mₑ in the ab plane and 5.27 along c, with a harmonic mean of 5.26. Their density-of-states mass, that of one band with both spins which would hold as many carriers as all their valleys do, is 3.32 mₑ. At the edge's own wavevector, the next band of its spin lies 0.22 eV higher. Among the states within 0.1 eV of the edge, that vertical distance falls to about 0.07 eV. The other spin's edge lies about 2.48 eV higher.", "Holes, whose edge lies at a point near k = (0.07, 0.03, 0): 2.78 mₑ in the ab plane and 4.49 along c, with a harmonic mean of 3.19. Their density-of-states mass, that of one band with both spins which would hold as many carriers as all their valleys do, is 3.44 mₑ. At the edge's own wavevector, the next band of its spin lies 0.20 eV lower. Among the states within 0.1 eV of the edge, that vertical distance falls to about 0.12 eV. The other spin's edge lies about 0.79 eV lower.", "With a gap under 0.1 eV the masses are unsure, since a slight error in the levels could close it, or change a light mass greatly.", "The remaining notes are on the crystal's structure and ground state.", "The magnetic order is undecided, since the lowest states are too close to rank with confidence.", "The gap depends on the order: in r²SCAN+rVV10 and on the same k-points, another state, with opposed spins and no net moment, has a gap of 0.20 eV."]}, "run_times": {"this_property": ["r²SCAN+rVV10 single point with band energies, 6 runs (6 atoms, 578 k-points, spin-polarised): from 37 s (bands at 72 k-points) to 89 s (bands at 320 k-points) on 16 vCPUs (Intel Xeon), summing to 5.7 min.", "BoltzTraP2, band interpolation and Boltzmann transport (6 atoms, 7 bands, 268 irreducible k-points): 7 s on 4 vCPUs (AMD EPYC).", "Together these used 91 vCPU-minutes."]}}